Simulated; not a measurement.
{"formula": "Fe5Co3", "space_group": "I4/mmm", "property": "magnetic moments under pressure", "method": {"name": "r²SCAN, from cells of slightly less and more volume with the shape and atoms relaxed, at 0 K", "program": "dft", "known_error": "In our tests of r²SCAN on three strongly magnetic metals, the net moment's fall with pressure was within 12% of the measured one in two of them, but three times too small in YFe₂, and in 29 crystals whose d ln m/d ln V was 1 or more, another meta-GGA found no magnetic order in half, and typically differed by a factor of two in the rest."}, "notes": ["The remaining notes are on the crystal's structure and ground state.", "r²SCAN puts the magnetic metals Cr, Fe and Co too low in energy beside many of their compounds, so one that has been made can seem unstable, most of all where that element is among its competing phases.", "r²SCAN can give a metal moments that are too large, or that the real one lacks, and can choose the wrong order."], "values": {"log_moment_slope_with_log_volume": 0.39, "hydrostatic_bulk_modulus_GPa": 203}, "structure": {"cell": {"a": 4.007, "c": 11.352}, "sites": [["Fe", "2a", 0, 0, 0], ["Fe", "8g", 0, 0.5, 0.1254], ["Co", "2b", 0, 0, 0.5], ["Co", "4e", 0, 0, 0.2503]], "relaxed_in": "r²SCAN", "starting_structure": "a calculated one from the Alexandria database"}, "ground_state": {"method": "r²SCAN", "program": "dft", "energy_above_hull_meV_per_atom": 2, "magnetic_order": "ferromagnetic"}, "notes_on_the_results": {"notes": ["With 2% less and more volume (steps of 0.02 in ln V), and the shape and atoms relaxed, in the same magnetic order, the pressure changes by +4.28 and −3.86 GPa, which is a bulk modulus of 203 GPa. Each 1% of volume changes a by 0.33% and c by 0.35%.", "The integral of the spin density's size, which is 2.68 μB per atom, changes by −0.76% when squeezed and by +0.80% when stretched, so d ln m/d ln V is 0.39. The net moment changes by −0.079 and +0.091 μB per formula unit."]}, "run_times": {"this_property": ["r²SCAN relaxation in a fixed cell, 5 runs (8 atoms, 864 k-points, spin-polarised): from 8 s (3 steps) to 23 s (2 steps) on 16 vCPUs, summing to 75 s."]}}